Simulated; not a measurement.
{"material": "YNiIn2", "space_group": "Cmcm (63)", "method": "Plane-wave PAW DFT in our DFT code, on a perfect, fully ordered crystal, which may really be disordered, or stable only at another pressure or temperature. The main method, r²SCAN, relaxed it at 0 K within its space group, and searched its primitive cell for a lower electronic or magnetic state. Its Fermi surface is in r²SCAN, PBEsol, LAK (the meta-GGA of Lebeda, Aschebrock and Kümmel), HSE06 and r²SCAN with spin–orbit coupling, all from that structure and any moments, with no further search. Spin–orbit coupling is left out unless it's named. The interpolated bands were cut into sheets at a row of energies, for a thermal mean at 295 K, and Chambers's formula was summed over the electrons' semiclassical orbits on them, without magnetic breakdown. Except in any section on phonons, the scattering isn't calculated. Every state is assumed to have either the same mean free path λ or the same relaxation time, whose size then cancels from the weak-field Hall coefficient. In r²SCAN with spin–orbit coupling the sheets are the program's coarser ones, since the run with the usual ones failed. The Hall tensors for assumed scattering in r²SCAN with spin–orbit coupling, at 295 K, and any bands' parts of them, come instead from further runs, in which our own code summed the weak-field limit of Chambers's formula over the sheets' triangles, with no orbits. Those sheets were cut at the usual accuracy, though in r²SCAN with spin–orbit coupling without the program's optional refinement.", "definitions": "The Hall tensor R is that of E = (R B) × J, and is negative for electrons. Its mean is a third of its trace. The Hall density is 1/|eR|, from that mean, and counts the carriers only for a single round pocket. ρλ is the resistivity times an equal path, and its mean is that of the mean conductivity. The Hall mobility is the size of the mean R over the mean resistivity, so in an anisotropic metal it mixes directions. It's left out where the anisotropy is extreme, or puts it above the mobility for every choice of axes. The ballistic conductance is per area of the named plane. x lies along a, y in the plane of a and b, and z at right angles to both.", "tests": "Our tests, as shares of a Hall tensor's largest component (or of 0.5e-10 m³/C, if that is more), for assumed scattering: in the main method, finer meshes and sheets moved about 4,000 metals' tensors at 0 K by a median 0.3%, about one in 100 by over 10%, and the worst by 56%. Our own sum over the triangles stands in for the orbits where the usual sheets failed, where ρλ differs over tenfold between directions, or where the tensors at 0 and 295 K lie very far apart. In PBEsol, VASP with BoltzTraP2 repeated 131 cells of up to 8 atoms within a median 2.5% for equal paths and 5% for equal times, though a tenth were over about 20% off, and the worst 73%. The finer settings moved the mean transverse magnetoresistance at 100 T nm by a median 0.3% of itself and up to 20%, where it's over 0.001%. HSE06's k-mesh is twice as coarse as the others', and neither it nor the phonons' meshes were tested.", "lab_check": "Our Hall coefficients missed their lab check, which was fixed beforehand for equal paths. In 15 nonmagnetic compounds at room temperature, two of them silicides and none an aluminide, the main method's differed from the measured ones by a median 59%, with one sign wrong, and 5 of 14 elements' signs were wrong too. For equal times the compounds' differed by 57%, with no sign wrong. With the phonons' own scattering they differed by 39%, with no sign wrong, in the 14 that gave a value. Most of the measurements are of films or were read off figures, and three doubtful ones were left out. Other studies of three of our worst misses, which we looked for only afterwards, differ from those used by up to tenfold and lie nearer to ours, so these figures may overstate our errors up to twofold.", "series": ["Crystals in Cmcm with 2 Ni, 2 Y and 4 X in the primitive cell: Hall coefficients"], "doubts": ["Some of these results are doubtful; see the notes after them."], "with_the_phonons'_scattering": "Its phonons weren't calculated, so its stability is unchecked too.", "Hall_coefficient_at_295_K_for_assumed_scattering_1e-10_m3_C": {"r²SCAN": {"equal_mean_free_paths": {"field along a": 2.25, "field along b": 5.44, "field along c": 3.09, "mean": 3.59}, "equal_relaxation_times": {"field along a": 2.37, "field along b": 2.63, "field along c": 4.33, "mean": 3.11}}, "PBEsol": {"equal_mean_free_paths": {"field along a": 2.76, "field along b": 5.17, "field along c": 3.09, "mean": 3.67}, "equal_relaxation_times": {"field along a": 1.59, "field along b": 2.08, "field along c": 4.49, "mean": 2.72}}, "LAK": {"equal_mean_free_paths": {"field along a": 1.6, "field along b": 5.23, "field along c": 3.15, "mean": 3.33}, "equal_relaxation_times": {"field along a": 1.43, "field along b": 2.79, "field along c": 4.22, "mean": 2.81}}, "HSE06": {"equal_mean_free_paths": {"field along a": 2.93, "field along b": 4.98, "field along c": 2.86, "mean": 3.59}, "equal_relaxation_times": {"field along a": 1.96, "field along b": 3.15, "field along c": 4.25, "mean": 3.12}}, "r²SCAN with spin–orbit coupling": {"equal_mean_free_paths": {"field along a": 2.04, "field along b": 5.32, "field along c": 3.17, "mean": 3.51}, "equal_relaxation_times": {"field along a": 2.09, "field along b": 2.86, "field along c": 4.33, "mean": 3.09}}}, "its_mean_for_equal_paths": {"sign": "All 5 methods with a value have it positive, though they share that assumption.", "range_across_methods_1e-10_m3_C": 0.34, "as_percent_of_their_mean_size": 9.6}, "from_that_mean": {"r²SCAN": {"sign": "as of holes", "Hall_density_1e22_per_cm3": 1.74, "Hall_density_per_atom": 0.358, "Hall_mobility_for_each_nm_of_path_cm2_V_s": 1.87}, "PBEsol": {"sign": "as of holes", "Hall_density_1e22_per_cm3": 1.7, "Hall_density_per_atom": 0.35, "Hall_mobility_for_each_nm_of_path_cm2_V_s": 1.92}, "LAK": {"sign": "as of holes", "Hall_density_1e22_per_cm3": 1.88, "Hall_density_per_atom": 0.386, "Hall_mobility_for_each_nm_of_path_cm2_V_s": 1.72}, "HSE06": {"sign": "as of holes", "Hall_density_1e22_per_cm3": 1.74, "Hall_density_per_atom": 0.358, "Hall_mobility_for_each_nm_of_path_cm2_V_s": 1.89}, "r²SCAN with spin–orbit coupling": {"sign": "as of holes", "Hall_density_1e22_per_cm3": 1.78, "Hall_density_per_atom": 0.366, "Hall_mobility_for_each_nm_of_path_cm2_V_s": 1.81}}, "by_band_in_r²SCAN_for_equal_paths": {"about": "The bands near the Fermi level, upwards in energy, but for those with next to no part. Two that a screw axis sticks together on a face of the zone count as one.", "bands": [{"percent_of_the_conductivity": 22.9, "part_of_the_mean_Hall_coefficient_1e-10_m3_C": 2.59}, {"percent_of_the_conductivity": 77.1, "part_of_the_mean_Hall_coefficient_1e-10_m3_C": 1.0}]}, "magnetoresistance": {"about": "The rise of the resistivity in a field, in % and to no finer than 0.001, for equal paths. It depends only on the field times the path. A mean is over fields and currents along x, y and z. These values have no lab check.", "transverse_mean": {"r²SCAN": {"100 T nm": 1.5, "1000 T nm": 29.0}, "PBEsol": {"100 T nm": 1.6, "1000 T nm": 30.0}, "LAK": {"100 T nm": 1.4, "1000 T nm": 27.0}, "HSE06": {"100 T nm": 1.9, "1000 T nm": 30.0}, "r²SCAN with spin–orbit coupling": {"100 T nm": 1.7, "1000 T nm": 35.0}}, "longitudinal_mean": {"r²SCAN": {"100 T nm": 0.42, "1000 T nm": 8.6}, "PBEsol": {"100 T nm": 0.48, "1000 T nm": 9.7}, "LAK": {"100 T nm": 0.38, "1000 T nm": 8.1}, "HSE06": {"100 T nm": 0.54, "1000 T nm": 10.0}, "r²SCAN with spin–orbit coupling": {"100 T nm": 0.37, "1000 T nm": 8.1}}, "in_r²SCAN_at_100_T_nm": {"field along x": {"current along x": 0.18, "current along y": 0.96, "current along z": 2.5}, "field along y": {"current along x": 0.51, "current along y": 0.46, "current along z": 3.9}, "field along z": {"current along x": 0.29, "current along y": 1.1, "current along z": 0.62}}}, "Fermi_surface": {"r²SCAN": {"rho_lambda_1e-16_ohm_m2": {"along a": 14.3, "along b": 22.2, "along c": 24.4, "mean": 19.3}, "mean_speed_1e5_m_s": 5.46, "ballistic_conductance_1e15_S_m2": {"(001)": 0.316, "(100)": 0.462, "(010)": 0.322, "(110)": 0.451, "(101)": 0.433, "(011)": 0.35, "(111)": 0.432}}, "PBEsol": {"rho_lambda_1e-16_ohm_m2": {"along a": 14.4, "along b": 21.7, "along c": 24.4, "mean": 19.2}, "mean_speed_1e5_m_s": 5.04, "ballistic_conductance_1e15_S_m2": {"(001)": 0.314, "(100)": 0.462, "(010)": 0.327, "(110)": 0.452, "(101)": 0.435, "(011)": 0.354, "(111)": 0.433}}, "LAK": {"rho_lambda_1e-16_ohm_m2": {"along a": 14.3, "along b": 21.9, "along c": 25.0, "mean": 19.3}, "mean_speed_1e5_m_s": 5.63, "ballistic_conductance_1e15_S_m2": {"(001)": 0.312, "(100)": 0.461, "(010)": 0.324, "(110)": 0.452, "(101)": 0.43, "(011)": 0.347, "(111)": 0.431}}, "HSE06": {"rho_lambda_1e-16_ohm_m2": {"along a": 14.6, "along b": 21.4, "along c": 23.4, "mean": 19.0}, "mean_speed_1e5_m_s": 6.32, "ballistic_conductance_1e15_S_m2": {"(001)": 0.325, "(100)": 0.459, "(010)": 0.331, "(110)": 0.45, "(101)": 0.431, "(011)": 0.36, "(111)": 0.433}}, "r²SCAN with spin–orbit coupling": {"rho_lambda_1e-16_ohm_m2": {"along a": 14.3, "along b": 22.3, "along c": 25.3, "mean": 19.4}, "mean_speed_1e5_m_s": 5.39, "ballistic_conductance_1e15_S_m2": {"(001)": 0.307, "(100)": 0.462, "(010)": 0.32, "(110)": 0.45, "(101)": 0.431, "(011)": 0.345, "(111)": 0.43}}}, "at_0_K": {"Hall_coefficient_1e-10_m3_C": {"r²SCAN": {"equal_mean_free_paths": {"field along a": 1.42, "field along b": 5.15, "field along c": 3.25, "mean": 3.27}, "equal_relaxation_times": {"field along a": 1.98, "field along b": 1.69, "field along c": 4.32, "mean": 2.67}}}, "largest_change_of_a_component_with_finer_meshes_and_sheets_in_r²SCAN": {"equal_mean_free_paths": {"1e-10_m3_C": 0.007, "percent_of_the_largest_component": 0.1}, "equal_relaxation_times": {"1e-10_m3_C": 0.011, "percent_of_the_largest_component": 0.3}}}, "copper_calculated_likewise": {"Hall_coefficient_at_295_K_1e-10_m3_C": {"with_the_phonons'_scattering": {"r²SCAN": -0.399, "PBEsol": -0.389, "RPBE": -0.477}, "equal_mean_free_paths": {"r²SCAN": -0.357, "PBEsol": -0.358, "LAK": -0.35, "HSE06": -0.375}, "equal_relaxation_times": {"r²SCAN": -0.452, "PBEsol": -0.453, "LAK": -0.444, "HSE06": -0.472}}, "transverse_magnetoresistance_at_100_T_nm_percent": {"r²SCAN": 0.027, "PBEsol": 0.027, "LAK": 0.027, "HSE06": 0.028}}, "structure_in_r²SCAN": {"conventional_cell": {"lengths_A": [4.316, 10.4583, 7.3025], "angles_deg": [90.0, 90.0, 90.0]}, "primitive_vectors_A": [[2.158, -5.2291, 0.0], [2.158, 5.2291, 0.0], [0.0, 0.0, 7.3025]], "fractional_sites": [["Y", 0.9324, 0.0676, 0.25], ["Y", 0.0676, 0.9324, 0.75], ["Ni", 0.2127, 0.7873, 0.25], ["Ni", 0.7873, 0.2127, 0.75], ["In", 0.6445, 0.3555, 0.0498], ["In", 0.3555, 0.6445, 0.5498], ["In", 0.6445, 0.3555, 0.4502], ["In", 0.3555, 0.6445, 0.9502]]}, "notes_on_the_results": {"doubts": ["In HSE06 the program warned of a possible lower state, with a gap or unpaired spins, though true metals can get that warning too. None was searched for."]}, "run_times": ["r²SCAN relaxation of the crystal, with a search for lower electronic states, in our DFT code (8 atoms): 378 s on 32 vCPUs (AMD EPYC 9755).", "r²SCAN Fermi sheets at 295 K, with their orbits in a magnetic field, in our DFT code (8 atoms): 224 s on 16 vCPUs (Intel Xeon).", "r²SCAN Fermi sheets at 0 K, with their orbits in a magnetic field, in our DFT code, 2 runs (8 atoms): 54 to 68 s each on 16 vCPUs (AMD EPYC, Intel Xeon).", "PBEsol Fermi sheets at 295 K, with their orbits in a magnetic field, in our DFT code (8 atoms): 160 s on 16 vCPUs (Intel Xeon).", "LAK Fermi sheets at 295 K, with their orbits in a magnetic field, in our DFT code (8 atoms): 111 s on 16 vCPUs (AMD EPYC).", "HSE06 Fermi sheets at 295 K, with their orbits in a magnetic field, in our DFT code (8 atoms): 184 s on 16 vCPUs (AMD EPYC).", "r²SCAN with spin–orbit coupling Fermi sheets at 295 K, with their orbits in a magnetic field, in our DFT code, in which at least one calculation stopped for want of memory: 252 s on 16 vCPUs (Intel Xeon).", "r²SCAN with spin–orbit coupling Fermi sheets at 295 K, with their orbits in a magnetic field, in our DFT code (8 atoms): 215 s on 16 vCPUs (Intel Xeon).", "r²SCAN with spin–orbit coupling Fermi sheets at 295 K, for the sum over their triangles, in our DFT code (8 atoms): 151 s on 16 vCPUs (AMD EPYC)."]}